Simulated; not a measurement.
{"formula": "Y5ScIn3", "space_group": "P-62m", "property": "Bader charges", "method": {"name": "r²SCAN, with Bader's analysis of the density", "program": "our DFT code", "known_error": "In our tests on over 100 crystals, our DFT code's and VASP's mean charges of an element differed by 0.01 e in the median, and by about 0.3 e at most, in perchlorates, where our DFT code's match a calculation with all the electrons."}, "notes": ["Sites are numbered by element in the order of the structure's list, and are given only where an element's atoms differ by 0.05 e or more.", "A Bader charge is not an oxidation state: in a salt it's usually smaller, and in an alloy it also counts how the atoms share the space.", "Our own script averages the atoms' charges, and gives any maximum of the density on a bond between two like atoms of a non-metal or metalloid to those atoms.", "Electrons between the atoms, as in an electride, count as an atom's unless the density has a maximum there.", "The remaining notes are on the crystal's structure and ground state.", "r²SCAN can give a metal moments that are too large, or that the real one lacks, and can choose the wrong order."], "structure": {"cell": {"a": 9.264, "c": 6.688}, "sites": [["Y", "3f", 0.3081, 0, 0], ["Y", "3g", 0.6688, 0, 0.5], ["Y", "4h", "1/3", "2/3", 0.2401], ["Sc", "2e", 0, 0, 0.2751], ["In", "3f", 0.648, 0, 0], ["In", "3g", 0.3317, 0, 0.5]], "relaxed_in": "r²SCAN", "starting_structure": "a calculated one from the Alexandria database"}, "values": {"mean_charges_e": {"Y": 1.26, "Sc": 0.81, "In": -2.37}, "charges_of_unlike_sites_e": {"Y1": 1.32, "Y2": 1.31, "Y3": 1.17}, "mean_basin_volumes_Å3": {"Y": 20.0, "Sc": 19.4, "In": 43.0}}, "ground_state": {"method": "r²SCAN", "program": "our DFT code", "energy_above_hull_meV_per_atom": 11, "magnetic_order": "ferromagnetic"}, "notes_on_the_results": {"notes": ["The remaining notes are on the crystal's structure and ground state.", "The crystal's relaxation began in space group P6_3/mcm with 18 atoms in the primitive cell, and didn't keep that symmetry."]}, "run_times": {"this_property": ["Our DFT code, r²SCAN single point with Bader charges (36 atoms, 144 k-points, spin-polarised): 5.7 min on 16 vCPUs (AMD EPYC)."]}}